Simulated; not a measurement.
{"formula": "SrCaZnP2", "space_group": "Cmc2_1", "property": "point defect", "of": {"defect": "La on Sr's site"}, "method": {"name": "HSE06 supercell at one k-point, with the atoms held where r²SCAN left them after a search in PBEsol, and corrected for its size", "program": "VASP 6.6.1, with our DFT code for the band gap and the permittivities, and pydefect 0.10.1 for the correction"}, "notes": ["Charges from +1 to −1 were calculated, in a supercell of 50 atoms whose images lie 11.0 Å apart. There, at one mean-value k-point, away from Γ, VASP relaxed ten defect structures with PBEsol, and then, with r²SCAN, the best at each charge that the defect held. A relaxation stops, often at its first step in the second functional, once it is predicted to gain under 4 meV more in the first or 8 meV in the second, and that gain is counted. One that runs out of steps may have up to 50 meV left. The size correction (after Kumagai and Oba) uses a static permittivity of 15.1 to 17.3 by axis.", "Only the nearest neighbours are listed, so longer bonds may be left out.", "A shallow level's depth isn't the hybrid's own, since the model takes its mass and permittivity from the study in r²SCAN."], "caution": "Some of these results are doubtful; see the notes after them.", "values": {"host_band_gap_eV": 1.0, "stable_charges": [1, 0], "transition_levels": [{"charges": "+1/0", "above_valence_band_eV": 0.97, "below_conduction_band_eV": 0.03, "kind": "shallow donor"}]}, "structure": {"cell": {"a": 4.075, "b": 16.369, "c": 7.348}, "sites": [["Sr", "4a", 0, 0.0315, 0], ["Ca", "4a", 0, 0.2065, 0.33], ["Zn", "4a", 0, 0.3789, 0.1061], ["P", "4a", 0, 0.171, 0.7285], ["P", "4a", 0, 0.4235, 0.7988]], "relaxed_in": "r²SCAN", "starting_structure": "a calculated one, made by putting other elements into a structure from the Materials Project or the Crystallography Open Database and relaxing it with the learned potential PET-OMat"}, "ground_state": {"method": "r²SCAN", "program": "our DFT code", "energy_above_hull_meV_per_atom": 62, "magnetic_order": "none"}, "notes_on_the_results": {"notes": ["VASP then ran HSE06 on two of the defect's structures and on the perfect cell, with the atoms held. Those are the states that were stable in r²SCAN or might become so, with any other spin that lay lowest in PBEsol but that neither of the two could hold, and the hybrid hasn't tested any other charge. The valence-band top is the perfect cell's highest level, moved by r²SCAN's step from its k-point to the true top, and the gap of 1.0 eV is HSE06's by our DFT code.", "As the Fermi level rises through the gap, the defect's charge goes from +1 to 0. (+1/0) is shallow: no deeper state of its electron was found, and a hydrogen-like model with a calculated band mass of 0.54 free-electron masses binds it by roughly 0.029 eV. No negative state was found to be stable in the gap.", "Counting from the valence-band top, the study from r²SCAN's energies, in the same gap, has (+1/0) shallow, about 0.029 eV from the conduction-band bottom by a hydrogen-like model.", "At a charge of +1, it has 5 P at 2.94 to 3.02 Å and 2 Zn at 3.28 Å, where Sr had 5 P at 3.03 to 3.08 Å and 2 Zn at 3.32 Å.", "Where La has a partly filled d or f shell, its levels are less sure, since its structures and spins come from semilocal functionals, and a hybrid too can misplace such a shell. At a charge of −1 the extra electrons spread widely from each of the search's usual starting structures that settled in PBEsol, whose conduction band lies too low. So four distorted starting structures were relaxed again at a k-point where that band lies 0.29 eV higher. None gave a settled structure with those electrons localised in the gap. A DX centre isn't ruled out.", "The remaining notes are on the crystal's structure and ground state.", "The crystal lies 62 meV per atom above another structure of this formula, one from OQMD in space group Cmc2_1 too but with its atoms arranged differently.", "At its size, the gap in r²SCAN is typically 20 to 40% too narrow, by our tests, and can be under half the real one."], "on_the_method": {"known_error": "Twenty donors' levels were 0.13 eV from measured ones on average, but the eight deeper than 0.1 eV were 0.3 off and the worst 1.2."}}, "run_times": {"this_property": ["Our DFT code, r²SCAN single point (10 atoms, 48 k-points): 10 s on 4 vCPUs (AMD EPYC).", "Our DFT code, HSE06 single point with band energies (10 atoms, 80 k-points, bands at 2 k-points): 1.7 min on 16 vCPUs (AMD EPYC).", "Our DFT code, r²SCAN single point with band energies (10 atoms, 80 k-points, bands at 4 k-points): 14 s on 4 vCPUs (AMD EPYC).", "Our DFT code, r²SCAN DFPT Γ-point phonons, permittivity and Born charges with their ground state (10 atoms, 120 k-points, 630-point k-mesh for the density and further k-points of its own for the field's response): 1.8 min on 16 vCPUs (AMD EPYC).", "pydefect, finite-size charge corrections, 10 runs: 2 to 4 s each on 4 vCPUs, summing to 25 s.", "Its runs, timed or not, include those on the perfect crystal, and the semilocal search for the defect's structures."]}}